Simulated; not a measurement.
{"formula": "In3HfF7", "space_group": "Cm", "property": "Seebeck coefficient against doping and temperature", "of": {"carriers": "electrons"}, "method": {"name": "Boltzmann equation at a constant relaxation time, on HSE06's bands with spin–orbit coupling, as our own script fitted them to its levels and r²SCAN's", "program": "The DFT code and BoltzTraP2 26.3.1", "known_error": "In our only tests with gaps over 1 eV in r²SCAN, on three oxides and TiCoSb, whose gaps reach 2.2 eV, it fell short of all 14 measured coefficients, typically by a third."}, "notes": ["BoltzTraP2 interpolated the bands from 547 k-points that symmetry leaves distinct, and misses further points near the edges by about 1 meV.", "Each mass is that of one parabolic band with as many electrons and the same conductivity or Seebeck coefficient.", "The values without an axis are for grains of all orientations side by side. In so low a symmetry the axes are the conductivity's principal ones, which are found anew at each doping and temperature.", "While one sign of carrier conducts, the coefficient depends on how the relaxation time changes with energy, and not on its length. The second set of values has scattering in proportion to the density of states, which in doped crystals missed measurements by more, nearly always falling short, and sometimes had the wrong sign.", "The highest power factor is sought among the dopings of 10¹⁷ to 10²¹ per cm³ that give the coefficient the carriers' own sign, and leave the Fermi level within 0.5 eV of the gap.", "Doping only moves the Fermi level in the static crystal's bands, which is crude at 10²¹ per cm³. Phonon drag and polarons are left out, and whether the crystal can be so doped or so heated isn't calculated.", "The remaining notes are on the crystal's structure and ground state.", "The gap of a halide in r²SCAN is typically 25 to 35% too narrow, by our tests."], "caution": "The crystal's structure or ground state is in some doubt; see the notes after the results.", "values": {"net_doping_per_cm3": [1e+18, 1e+19, 1e+20, 1e+21], "seebeck_coefficient_microvolt_per_K": {"300 K": [-526, -329, -141, -32], "600 K": [-603, -405, -211, -65], "900 K": [-651, -453, -258, -97]}, "seebeck_coefficient_with_scattering_by_density_of_states_microvolt_per_K": {"300 K": [-496, -300, -118, -6], "600 K": [-568, -370, -176, -26], "900 K": [-608, -410, -214, -49]}, "seebeck_coefficient_by_axis_microvolt_per_K": {"best conducting": {"300 K": [-524, -326, -138, -31], "600 K": [-599, -401, -207, -66], "900 K": [-648, -450, -255, -98]}, "second": {"300 K": [-526, -329, -141, -40], "600 K": [-607, -409, -216, -77], "900 K": [-661, -463, -268, -109]}, "third": {"300 K": [-541, -343, -155, -9], "600 K": [-612, -414, -216, -30], "900 K": [-644, -446, -247, -54]}}, "conductivity_over_relaxation_time_1e18_per_ohm_m_s": {"300 K": [0.031, 0.31, 3.1, 25], "600 K": [0.03, 0.3, 3.0, 25], "900 K": [0.028, 0.28, 2.8, 24]}, "conductivity_over_relaxation_time_by_axis_1e18_per_ohm_m_s": {"best conducting": {"300 K": [0.055, 0.55, 5.3, 40], "600 K": [0.051, 0.51, 5.0, 40], "900 K": [0.048, 0.47, 4.6, 39]}, "second": {"300 K": [0.028, 0.28, 2.8, 26], "600 K": [0.027, 0.27, 2.7, 25], "900 K": [0.026, 0.26, 2.6, 25]}, "third": {"300 K": [0.011, 0.11, 1.2, 9.7], "600 K": [0.012, 0.12, 1.2, 8.7], "900 K": [0.011, 0.11, 1.1, 7.7]}}, "fermi_level_above_the_conduction_band_bottom_eV": {"300 K": [-0.1, -0.04, 0.05, 0.29], "600 K": [-0.24, -0.12, 0.01, 0.27], "900 K": [-0.41, -0.23, -0.04, 0.26]}, "conductivity_mass_in_electron_masses": {"300 K": [0.9, 0.91, 0.91, 1.1], "600 K": [0.94, 0.94, 0.95, 1.1], "900 K": [0.99, 0.99, 1.0, 1.2]}, "seebeck_mass_in_electron_masses": {"300 K": [1.3, 1.3, 1.2, 1.1], "600 K": [1.2, 1.2, 1.1, 1.1], "900 K": [1.1, 1.1, 1.1, 1.2]}, "highest_power_factor_over_relaxation_time_1e10_W_per_m_K2_s": {"300 K": 6.2, "600 K": 14, "900 K": 24}, "doping_at_that_power_factor_per_cm3": {"300 K": 8e+19, "600 K": 2e+20, "900 K": 4e+20}, "seebeck_coefficient_at_that_power_factor_microvolt_per_K": {"300 K": -155, "600 K": -151, "900 K": -149}, "gap_of_these_bands_eV": 3.12}, "structure": {"cell": {"a": 8.403, "b": 8.125, "c": 7.126, "beta": 115.85}, "sites": [["In", "2a", 0, 0, 0], ["In", "4b", 0.0186, 0.2328, 0.5339], ["Hf", "2a", 0.5447, 0, 0.1023], ["F", "2a", 0.018, 0, 0.3307], ["F", "2a", 0.4137, 0, 0.2831], ["F", "2a", 0.6963, 0, 0.9519], ["F", "4b", 0.197, 0.3234, 0.3047], ["F", "4b", 0.3905, 0.1781, 0.9299]], "relaxed_in": "r²SCAN", "starting_structure": "a calculated one from the Alexandria database"}, "ground_state": {"method": "r²SCAN", "program": "dft", "energy_above_hull_meV_per_atom": 56, "magnetic_order": "none"}, "notes_on_the_results": {"notes": ["The bands are r²SCAN's, corrected by a fit to HSE06's own levels at 39 k-points. Near the edges the fit misses a point that is left out of it by about 2 meV, on average.", "The bands have a gap of 3.12 eV, against a gap of 2.64 eV in r²SCAN with spin–orbit coupling.", "Within 0.3 eV of their bottom, the conduction bands have minima at the zone-boundary point k = (1, 0, −0.5) (one valley). Here k is in the reciprocal axes of the conventional cell. Valleys with a barrier of under 15 meV between them count as one.", "The remaining notes are on the crystal's structure and ground state.", "The crystal's relaxation moved far from the starting structure."]}, "run_times": {"this_property": ["r²SCAN+SOC single point with band energies, 8 runs (11 atoms, 45 k-points): from 10 s (bands at 8 k-points) to 68 s (bands at 130 k-points) on 16 vCPUs, summing to 4.2 min.", "Gaussian-process model of a hybrid's correction to the bands, 3 runs: 2 s each on 4 vCPUs (Intel Xeon), summing to 6 s.", "HSE06+SOC single point with band energies, 2 runs (11 atoms, 18 k-points, light settings): 1.7 min (bands at 13 k-points) and 2.8 min (bands at 18 k-points) on 16 vCPUs (AMD EPYC).", "BoltzTraP2, band interpolation and Boltzmann transport (11 atoms, 8 bands, 547 irreducible k-points): 6 s on 4 vCPUs (Intel Xeon).", "BoltzTraP2, band interpolation and search for valleys (11 atoms, 8 bands, 547 irreducible k-points): 4 s on 4 vCPUs (Intel Xeon).", "Together these used 2.4 vCPU-hours."]}}